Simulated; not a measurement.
{"formula": "ScGe", "space_group": "Cmcm", "property": "shifts of the vibrations at Γ with pressure", "method": {"name": "harmonic modes at Γ, from force constants by perturbation theory in r²SCAN, in cells with 2% less and more volume, with the shape and atoms relaxed", "program": "The DFT code, with our own scripts for the modes and their slopes", "known_error": "In our only test on a metal, Sb, the slope was nearly twice the measured one, while in 14 insulators without moments, half of 62 measured slopes, all under 10 cm⁻¹ per GPa, were met within 0.4."}, "notes": ["A Grüneisen parameter is −d ln ν/d ln V, and a slope is that times the frequency over the bulk modulus, both at zero pressure and 0 K.", "In our tests, two codes' Grüneisen parameters differed by up to 0.15 for lines above 170 cm⁻¹, and mostly by up to 0.4 for those from 90 to 150, and none under 90 was compared. For a line near 90 cm⁻¹ that pressure softens fast, they were −5.9 and −4.4.", "The k-points can move a metal's low modes far: in our tests a denser mesh raised one by half in one metal, and made a large imaginary one real in another."], "caution": "Some of these results are doubtful; see the notes after them.", "structure": {"cell": {"a": 4.013, "b": 10.085, "c": 3.767}, "sites": [["Sc", "4c", 0, 0.1364, 0.25], ["Ge", "4c", 0, 0.4102, 0.25]], "relaxed_in": "r²SCAN", "starting_structure": "a calculated one from the Materials Project"}, "values": {"highest_mode_slope_cm-1_per_GPa": 4.4, "highest_mode_gruneisen_parameter": 1.59, "least_gruneisen_parameter_of_modes_from_50_cm-1": 1.29, "modes": [{"frequency_cm-1": 118, "symmetry": "B1g", "allowed_in": "Raman", "gruneisen_parameter": 1.3, "slope_cm-1_per_GPa": 1.6, "kinetic_energy_and_motion": "Ge 79%, Sc 21%"}, {"frequency_cm-1": 162, "symmetry": "B3g", "allowed_in": "Raman", "gruneisen_parameter": 1.5, "slope_cm-1_per_GPa": 2.5, "kinetic_energy_and_motion": "Ge 63%, Sc 37%; stretches Ge–Ge"}, {"frequency_cm-1": 171, "symmetry": "Ag", "allowed_in": "Raman", "gruneisen_parameter": 1.29, "slope_cm-1_per_GPa": 2.3, "kinetic_energy_and_motion": "Ge 59%, Sc 41%; stretches Ge–Ge"}, {"frequency_cm-1": 217, "symmetry": "B2u", "allowed_in": "infrared", "gruneisen_parameter": 1.76, "slope_cm-1_per_GPa": 3.9, "kinetic_energy_and_motion": "Sc 62%, Ge 38%; stretches Sc–Ge"}, {"frequency_cm-1": 232, "symmetry": "B1u", "allowed_in": "infrared", "gruneisen_parameter": 1.57, "slope_cm-1_per_GPa": 3.8, "kinetic_energy_and_motion": "Sc 62%, Ge 38%"}, {"frequency_cm-1": 248, "symmetry": "B3g", "allowed_in": "Raman", "gruneisen_parameter": 1.85, "slope_cm-1_per_GPa": 4.7, "kinetic_energy_and_motion": "Sc 63%, Ge 37%"}, {"frequency_cm-1": 261, "symmetry": "Ag", "allowed_in": "Raman", "gruneisen_parameter": 1.85, "slope_cm-1_per_GPa": 5.0, "kinetic_energy_and_motion": "Sc 59%, Ge 41%; stretches Sc–Ge"}, {"frequency_cm-1": 265, "symmetry": "B3u", "allowed_in": "infrared", "gruneisen_parameter": 1.55, "slope_cm-1_per_GPa": 4.2, "kinetic_energy_and_motion": "Sc 62%, Ge 38%; stretches Sc–Ge"}, {"frequency_cm-1": 269, "symmetry": "B1g", "allowed_in": "Raman", "gruneisen_parameter": 1.59, "slope_cm-1_per_GPa": 4.4, "kinetic_energy_and_motion": "Sc 79%, Ge 21%; stretches Sc–Ge"}], "bulk_modulus_GPa": 97, "percent_change_of_axes_for_1_percent_of_volume": {"a": 0.32, "b": 0.34, "c": 0.34}}, "ground_state": {"method": "r²SCAN", "program": "dft", "energy_above_hull_meV_per_atom": 0, "magnetic_order": "none"}, "notes_on_the_results": {"notes": ["If it's really a metal, free electrons largely hide the infrared lines.", "A separate calculation of its harmonic spectrum, by frozen waves, found no imaginary mode at its own wavevectors."]}, "run_times": {"this_property": ["r²SCAN relaxation in a fixed cell, 6 runs (4 atoms, 2,880 k-points): from 10 s (1 step) to 30 s (3 steps) on 16 vCPUs, summing to 2.0 min.", "r²SCAN DFPT Γ-point phonons with their ground state, 3 runs (4 atoms, 2,646 k-points): 2.3 to 5.3 min each on 16 vCPUs, summing to 12 min.", "Together these used 3.8 vCPU-hours."]}}